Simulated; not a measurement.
{"formula": "BaVAs2O8", "space_group": "P2_1/c", "property": "magnetic ground state among collinear orders", "method": {"name": "r²SCAN+U (U = 1 eV on V)", "program": "dft", "known_error": "On oxides and halides with a U in our tests, it told rightly whether a magnet has a net moment or is an antiferromagnet in 158 of 184, missed measured ordered moments by 0.3 μB on average, and gave an order to 10 of 11 that really have none. Its competing phases and elements may have used one too. Put on one zero, their energies agreed within 0.13 meV per atom in nine of ten, but about one magnetic run in fifty ended in another state."}, "notes": ["The moments are spins alone, and a site's is that within a sphere whose radius is about 0.4 of its atom's shortest bond.", "A label such as O7 counts that element's sites, in the structure's order.", "A real form can lie above another if it is made at high pressure or temperature. DFT can also misrank two forms, as r²SCAN puts rutile above anatase, and hcp Co above bcc.", "A U can give moments to a compound with one d electron that really has none, as it does the metal SrVO₃, and VO₂, whose ions really pair."], "caution": "Some of these results are doubtful; see the notes after them.", "values": {"magnetic_order": "antiferromagnetic", "kind_of_order_is_decided_in_this_method": false, "net_moment_μB_per_formula_unit": 0.0, "site_moments_μB": {"V": [0.7, -0.7], "O7": [0.1, -0.1]}, "list_of_orders": [{"order": "spins opposed in all of the V–V pairs at 4.49 Å, all at 5.25 Å and none at 7.46 Å", "energy_meV_per_magnetic_atom": -0.4}, {"order": "the ground state's order (spins opposed in all of the V–V pairs at 4.49 Å, all at 5.25 Å and all at 7.46 Å)", "energy_meV_per_magnetic_atom": -0.4}, {"order": "spins opposed in all of the V–V pairs at 4.49 Å, none at 5.25 Å and none at 7.46 Å", "energy_meV_per_magnetic_atom": -0.4}, {"order": "spins opposed in all of the V–V pairs at 4.49 Å, none at 5.25 Å and all at 7.46 Å", "energy_meV_per_magnetic_atom": -0.4}, {"order": "parallel spins", "energy_meV_per_magnetic_atom": 0}]}, "structure": {"cell": {"a": 7.58, "b": 14.676, "c": 6.781, "beta": 115.24}, "sites": [["Ba", "4e", 0.1794, 0.1222, 0.2132], ["V", "4e", 0.4807, 0.6498, 0.7006], ["As", "4e", 0.1678, 0.6814, 0.8984], ["As", "4e", 0.279, 0.5368, 0.2777], ["O", "4e", 0.0436, 0.1962, 0.8105], ["O", "4e", 0.1138, 0.6093, 0.076], ["O", "4e", 0.1511, 0.5124, 0.4169], ["O", "4e", 0.242, 0.7176, 0.5232], ["O", "4e", 0.3562, 0.6213, 0.8892], ["O", "4e", 0.3445, 0.0442, 0.6467], ["O", "4e", 0.3666, 0.2295, 0.6816], ["O", "4e", 0.4808, 0.5987, 0.43]], "relaxed_in": "r²SCAN+U (U = 1 eV on V)", "starting_structure": "a measured one from the Crystallography Open Database"}, "ground_state": {"method": "r²SCAN+U", "program": "dft", "energy_above_hull_meV_per_atom": 9}, "notes_on_the_results": {"notes": ["By their coarse meshes of k-points, the list's energies can be several meV off.", "The lowest orders that were compared lie within 1 meV per magnetic atom of each other, so in this method the crystal would order only below about 10 K, if at all, unless other pairs of spins couple more strongly.", "The crystal lies 9 meV per atom above another structure of this formula, one from Alexandria in space group C2/m.", "The magnetic order is undecided, since the lowest states are too close to rank with confidence. One of them has a net moment of 0.5 μB per formula unit, and the values are for another. Spins are opposed in all of the V–V pairs at 4.49 Å and in all at 5.25 Å. The spins form alternating (1 0 −1) layers, 3.0 Å apart.", "This is the lowest state found from 12 collinear starts. The list's distances and energies, per V, are from rougher runs with fewer k-points, on the structure relaxed from parallel spins. With the full k-points, and relaxed only where that promised a gain, this state lies 0.4 meV per V below parallel spins. Relaxing this order promised next to no gain, so its structure is the one to which the parallel start relaxed. The gap depends on the order: in r²SCAN+U and on the same k-points, another state, with a net moment of 0.5 μB per formula unit, has a gap that is 0.13 eV narrower. In the rougher runs, an opposed order at −0.4 meV per V has a gap in r²SCAN+U that is 0.19 eV wider than parallel spins'. The list leaves out further states, from −0.2 up.", "The electrons with a U may settle in several states, and this is the lowest that a search found in this cell."]}}